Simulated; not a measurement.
{"formula": "BaSr2Ga2Al3", "space_group": "P6_3/mmc", "property": "plasma frequency and Fermi velocity", "method": {"name": "r²SCAN", "program": "The DFT code and BoltzTraP2 26.3.1", "known_error": "In our tests on 28 metals, its plasma frequencies missed the measured ones by 13% in the median and were mostly too high, most of all in the magnets Fe and FeSn, at 1.7 and 2.6 times the measured."}, "notes": ["BoltzTraP2 interpolated the bands from 120 irreducible k-points. The sums over the Fermi surface are at 300 K, without spin–orbit coupling. The plasma frequency is Drude's, unscreened. All electrons are taken to have one mean free path λ, which isn't calculated. Correlations that make electrons heavier are left out."], "values": {"plasma_frequency_eV": 2.66, "rms_fermi_velocity_1e5_m_per_s": 4.48, "resistivity_times_mean_free_path_1e-16_ohm_m2": 33.2, "lowest_plasma_frequency_eV": 1.95, "highest_plasma_frequency_eV": 2.95, "resistivity_times_mean_free_path_along_best_axis_1e-16_ohm_m2": 29.0, "resistivity_times_mean_free_path_along_worst_axis_1e-16_ohm_m2": 46.6}, "structure": {"cell": {"a": 5.795, "c": 14.4}, "sites": [["Ba", "2a", 0, 0, 0], ["Sr", "4f", "1/3", "2/3", 0.1231], ["Ga", "4f", "1/3", "2/3", 0.6074], ["Al", "6h", 0.8381, 0.6762, 0.25]], "relaxed_in": "r²SCAN", "starting_structure": "a calculated one, made by putting other elements into a structure from the Materials Project or the Crystallography Open Database and relaxing it with the learned potential PET-OMat"}, "ground_state": {"method": "r²SCAN", "program": "dft", "energy_above_hull_meV_per_atom": 0, "magnetic_order": "none"}, "notes_on_the_results": {"notes": ["The plasma frequency is 2.95 eV in the ab plane and 1.95 along c, with a root mean square of 2.66. On their own k-mesh, these sums have 0.35 states per eV and atom at the Fermi level.", "The resistivity times λ is 29.0 × 10⁻¹⁶ Ω m² in the ab plane and 46.6 along c, with a harmonic mean of 33.2."]}, "run_times": {"this_property": ["r²SCAN single point with band energies, 5 runs (16 atoms, 147 k-points): from 7 s (bands at 30 k-points) to 28 s (bands at 320 k-points) on 16 vCPUs (AMD EPYC), summing to 91 s.", "BoltzTraP2, band interpolation and Boltzmann transport, 3 runs (16 atoms, 7 bands): from 4 s (30 irreducible k-points) to 5 s (120 irreducible k-points) on 4 vCPUs (AMD EPYC), summing to 13 s.", "Together these used 25 vCPU-minutes."]}}